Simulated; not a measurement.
{"formula": "BaCa2MgSi2O8", "space_group": "P-3m1", "property": "band gap under pressure", "method": {"name": "r²SCAN, from cells of slightly less and more volume with the shape and atoms relaxed, at 0 K", "program": "dft", "known_error": "In our tests of r²SCAN on nine mostly stiff crystals without moments, the gap's dE/d ln V was on average 1.0 eV from the measured one and its dE/dP 7 meV per GPa, though a soft crystal's error per GPa can be many times that."}, "notes": ["The remaining notes are on the crystal's structure and ground state.", "The gap in r²SCAN is typically 20 to 30% too narrow, by our tests."], "caution": "The crystal's structure or ground state is in some doubt; see the notes after the results.", "structure": {"cell": {"a": 5.433, "c": 6.773}, "sites": [["Ba", "1a", 0, 0, 0], ["Ca", "2d", "1/3", "2/3", 0.3449], ["Mg", "1b", 0, 0, 0.5], ["Si", "2d", "1/3", "2/3", 0.7773], ["O", "2d", "1/3", "2/3", 0.0147], ["O", "6i", 0.1754, 0.8246, 0.6769]], "relaxed_in": "r²SCAN", "starting_structure": "a calculated one from the Alexandria database"}, "values": {"gap_slope_with_pressure_meV_per_GPa": 45.0, "gap_slope_with_log_volume_eV": -5.18, "least_direct_gap_slope_with_log_volume_eV": -5.18, "hydrostatic_bulk_modulus_GPa": 115}, "ground_state": {"method": "r²SCAN", "program": "dft", "energy_above_hull_meV_per_atom": 18, "band_gap_eV": 5.68, "magnetic_order": "none"}, "notes_on_the_results": {"notes": ["With 2% less and more volume (steps of 0.02 in ln V), and the shape and atoms relaxed, the pressure changes by +2.40 and −2.20 GPa, which is a bulk modulus of 115 GPa. Each 1% of volume changes a by 0.37% and c by 0.26%.", "The r²SCAN gap changes by +101 meV when squeezed and by −106 meV when stretched, so dE/d ln V is −5.18 eV and dE/dP is 45.0 meV per GPa.", "The gap stays direct, so the least direct gap has nearly the same slope.", "The remaining notes are on the crystal's structure and ground state.", "The crystal lies 18 meV per atom above another structure of this formula, a measured one (COD 1544333) in space group P-3."]}, "run_times": {"this_property": ["r²SCAN relaxation in a fixed cell, 5 runs (14 atoms, 288 k-points): from 7 s (2 steps) to 15 s (6 steps) on 16 vCPUs (AMD EPYC), summing to 50 s.", "r²SCAN single point with band energies, 3 runs (14 atoms, 72 k-points, bands at 44 k-points): 9 to 10 s each on 4 vCPUs (AMD EPYC), summing to 28 s.", "Together these used 15 vCPU-minutes."]}}